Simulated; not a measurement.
{"property": "capture of carriers at a defect's level", "host": "zinc-blende GaAs", "formula": "GaAs", "space_group": "F-43m", "defect": "Ga on a site of As next to S on a site of As", "symbol": "Ga_As–S_As", "level": "(+1/0)", "series": ["Capture at the levels of Ga_As–S_As in zinc-blende GaAs", "Capture at the (+1/0) level of Ga_As in zinc-blende GaAs, alone and with a neighbouring defect", "Capture at the (+1/0) level of S_As in zinc-blende GaAs, alone and with a neighbouring defect"], "method": "Every value is calculated by DFT, and not measured, in our plane-wave PAW DFT code. Each is under its method's name: the screened hybrid HSE06; DD-r²SCAN, which is r²SCAN with a share of 1/ε∞ = 0.086 of unscreened exact exchange; the middle-range hybrid HISS; or plain r²SCAN, whose gap is too narrow. The cell has 216 sites, on r²SCAN's lattice, with one mean-value k-point and smooth cutoffs centred on 300 eV (HSE06 and HISS) and 360 eV (DD-r²SCAN and r²SCAN). The defect's runs and the band edges take large frozen cores for As. Each charge's start came from a search of many sites, shapes and spins in r²SCAN and HSE06, on an earlier build. HSE06 relaxed those starts. To find two states that a downhill path joins, one charge's structure is then given the other charge and relaxed. Each method relaxed both states at those spins, and followed each along the line through the minima, with closed shells kept unpolarised. Lower electronic states were searched for at both minima's structures, and not at the other points. The points take a looser SCF tolerance than the default, which moved a test's energy by under 0.2 meV. Where the carrier leaves its orbital on the defect, the difference of the two curves is extended as a straight line. Levels have Kumagai and Oba's correction (Phys. Rev. B 89, 195205), and count from that method's own band edges. The ions beyond the cell are added, as a second vibration that a point charge displaces, to the relaxation energies, Huang–Rhys factors, light, barriers and cross-sections. Cross-sections follow Alkauskas, Yan and Van de Walle (Phys. Rev. B 90, 075202), on each method's anharmonic curves. All take HSE06's electron–phonon coupling with the bands within 26 meV of the edge, uncorrected for the cell's charge, and a point charge's Sommerfeld factor at HSE06's harmonic mean mass. That analysis is by our own code. There is no spin–orbit coupling, dispersion term, vibrational entropy or narrowing of the gap by vibrations.", "lab_check": {"result": "This kind missed most of the marks that were set before it was compared with measurements. Only its levels passed. The figures are HSE06's, mostly for Si, Ge and GaN, and no gate oxide or silicon nitride was checked.", "levels": "Passed in HSE06 and DD-r²SCAN, and missed in the other two. 55 of 57 were found, and missed by 0.13 eV on average (10% of the gap), and by up to 0.67. DD-r²SCAN's missed by 0.13, HISS's by 0.18 and r²SCAN's by 0.28. Differences within a host missed by 0.14 eV, which is 90% of their mean size, though those over 0.2 eV had the right sign in 93% of pairs. The only three in oxides (Ga₂O₃ and ZnO) were all about 0.4 eV too shallow (34 to 71% of their depth). HSE06's gaps of GaN and AlN are 8% too narrow, and the other hybrids' 5 to 16% too wide. Oxides' gaps may be further off.", "relaxation_energies": "Missed. 20 were too large by 0.17 eV on average (53% of the measured mean), as an offset and not a factor, and the other hybrids' were larger still. In GaN about 0.07 eV of that comes from how the measured ones are defined. Changes within a host were good to 28%, and those over 0.1 eV had the right sign in 96% of pairs. Ten phonon energies were 37% too low, largely as they leave out the ions beyond the cell.", "light": "Missed. All 16 energies were too low, by 0.45 eV on average (17%; DD-r²SCAN's missed by 12% and HISS's by 11%) and by up to 1.3 in ZnO, though changes over 0.2 eV within a host all had the right sign. Ten widths in GaN were within 11% on average, but their order was unreliable.", "cross_sections": "Missed badly. 30 of 44 got a value. The 16 that release under three times their relaxation energy were off by a median factor of 10, and by up to 10⁵. The other 14 were off by a median factor of about 6,000, and by up to 10¹⁰ or more, nearly all too low, as were all 7 at attractive centres.", "barriers": "Missed. The cross-sections' own had a value for only 11, which missed by 0.02 eV on average, or as much as their size. Of the 16 classical barriers on the curves, 8 were under 0.1 eV, and the rest were 0.12 to 2.3 eV. So a high barrier or a small cross-section here doesn't show that the real capture is slow."}, "known_error": "A random sample, of 69 levels of 25 defects, was repeated in HSE06 in a cell about twice as large, at one k-point. In gaps over 2 eV the levels moved by 0.3% of the gap on average, the relaxation energies by 1.5% of their mean and the barriers by 5% of theirs. In narrower gaps those were 1.3%, 7% and 27%, the last mostly in a few cases. Cross-sections typically moved under twofold, but at worst by over 10⁵ (in Ge). By the later, fuller set of those repeats, about one in nine distances between the minima, and one in seven Huang–Rhys factors, moved by 10% or more. Searching 26 crossings in all coordinates changed their barriers by about 20% of their mean, and lowered 5 by over 0.1 eV. In a small cell, VASP's HSE06 repeated 172 sums of the two relaxation energies to 0.3% of their mean in the wider gaps, and to 0.5% in the narrower. In one more it ended in another electronic state, and was 55% higher. A barrier that rests on an extended curve is rough. Searching 61 defects again, with three times the random moves, found a lower state at 7 of their 183 stable charges (4%).", "definitions": "Q is the mass-weighted distance along the straight line from the higher charge's minimum (x = 0) to the lower's (x = 1). A charge's relaxation energy is its energy at the other's structure above its own minimum. Its phonon energy is from the cell's curvature along Q about that minimum, and its Huang–Rhys factor counts the phonons in its relaxation. A barrier on the curves is the least classical energy at which the two states meet, with the carrier at its band's edge. Tunnelling or a crossing off the line can make a real activation energy far lower, and a repulsive centre's field adds to it. Marcus's is (released − λ)²/4λ, for the mean relaxation energy λ, where the two are within twofold. A capture is inverted if it releases more than the final charge's relaxation energy. Light's energies are vertical ones, between the level and that band's edge. They're given where they lie in the gap and both charges keep the carrier on the defect, and don't show that it glows. A width is at half height, for a Gaussian. It takes one vibration along the line for all those in the cell, and so is narrower than they would give wherever soft and stiff ones both take part. A cross-section is for direct capture by many phonons alone, into one final structure, and is the coefficient over √(3kT/m), with the density-of-states mass. It leaves out capture through excited or hydrogen-like states, other vibrations, Auger capture and light, so a real one can be far larger. The carrier is taken to be in its band, though many oxides trap holes by themselves. A host's atom between the sites, with an empty site beside it, has sometimes just swung aside by about 1 Å, with its bonds whole. A small v is a vacancy.", "notes_with_values_in_HSE06_unless_they_name_another_method": ["Some of these results are doubtful; see the notes after them."], "band_gap_eV": {"HSE06": 1.35, "DD-r²SCAN": 1.35, "HISS": 1.72, "r²SCAN": 0.96}, "level_above_valence_band_eV": {"HSE06": 0.27, "DD-r²SCAN": 0.26, "HISS": 0.37, "r²SCAN": 0.11}, "distance_between_the_minima_u½Å": {"HSE06": 2.55, "DD-r²SCAN": 2.39, "HISS": 2.53, "r²SCAN": 2.29}, "longest_move_of_an_atom_Å": {"HSE06": 0.13, "DD-r²SCAN": 0.12, "HISS": 0.13, "r²SCAN": 0.12}, "part_of_each_relaxation_energy_from_ions_beyond_the_cell_eV": 0.01, "states": [{"charge": 1, "net_spin_μB": 2, "structure_in_HSE06": "One Ga lies on a 4-fold site of As, with 4 Ga at 2.40 to 2.52 Å. One S lies on a 4-fold site of As, with 4 Ga at 2.44 to 2.49 Å. Those two atoms are 4.03 Å apart.", "relaxation_is_a_rough_one_from_an_extended_curve_in": "r²SCAN", "relaxation_energy_eV": {"HSE06": 0.19, "DD-r²SCAN": 0.16, "HISS": 0.24, "r²SCAN": 0.13}, "phonon_energy_meV": {"HSE06": 15, "DD-r²SCAN": 15, "HISS": 17, "r²SCAN": 14}, "Huang_Rhys_factor": {"HSE06": 12.0, "DD-r²SCAN": 10.0, "HISS": 14.0, "r²SCAN": 8.6}}, {"charge": 0, "net_spin_μB": 1, "structure_in_HSE06": "One Ga lies on a 4-fold site of As, with 4 Ga at 2.39 to 2.54 Å. One S lies on a 4-fold site of As, with 4 Ga at 2.43 to 2.54 Å. Those two atoms are 4.07 Å apart.", "relaxation_energy_eV": {"HSE06": 0.24, "DD-r²SCAN": 0.21, "HISS": 0.29, "r²SCAN": 0.17}, "phonon_energy_meV": {"HSE06": 17, "DD-r²SCAN": 18, "HISS": 20, "r²SCAN": 16}, "Huang_Rhys_factor": {"HSE06": 13.0, "DD-r²SCAN": 12.0, "HISS": 14.0, "r²SCAN": 10.0}}], "electron_capture": {"reaction": "Ga_As–S_As(+1) + e⁻ → Ga_As–S_As(0)", "centre": "attractive", "energy_released_eV": {"HSE06": 1.08, "DD-r²SCAN": 1.09, "HISS": 1.35, "r²SCAN": 0.85}, "barrier_rests_on_an_extended_curve_in": "HSE06, DD-r²SCAN, HISS and r²SCAN", "barrier_on_the_curves_eV": {"HSE06": 0.64, "DD-r²SCAN": 1.09, "HISS": 0.81, "r²SCAN": 0.76}, "Marcus's_barrier_eV": {"HSE06": 0.89, "DD-r²SCAN": 1.07, "HISS": 1.13, "r²SCAN": 0.84}, "emitted_light_eV": {"HSE06": 0.85, "DD-r²SCAN": 0.87, "HISS": 1.06, "r²SCAN": 0.68}, "its_width_at_0_K_eV": {"DD-r²SCAN": 0.13, "HISS": 0.18, "r²SCAN": 0.12}, "absorbed_light_that_frees_the_carrier_eV": {"HSE06": 1.27, "DD-r²SCAN": 1.25, "HISS": 1.59}, "doubts_on_the_cross_section": "In HSE06 the capture releases over three times its relaxation energy, where one vibration gives far too little, and other routes usually take over. An attractive centre often captures much faster through its hydrogen-like states.", "direct_multiphonon_cross_section_at_300_K_cm²": {"HSE06": "under 1e-24", "DD-r²SCAN": "under 1e-24", "HISS": "under 1e-24", "r²SCAN": "under 1e-24"}, "in_HSE06": {"coupling_eV_per_u½Å": 0.0001, "coupling_taken_at": "Ga_As–S_As(0)", "Sommerfeld_factor_at_300_K": 3.2}}, "hole_capture": {"reaction": "Ga_As–S_As(0) + h⁺ → Ga_As–S_As(+1)", "centre": "neutral", "energy_released_eV": {"HSE06": 0.27, "DD-r²SCAN": 0.26, "HISS": 0.37, "r²SCAN": 0.11}, "barrier_rests_on_an_extended_curve_in": "HSE06, DD-r²SCAN, HISS and r²SCAN", "barrier_on_the_curves_eV": {"HSE06": 0.01, "DD-r²SCAN": 0.02, "HISS": 0.02, "r²SCAN": 0.0}, "Marcus's_barrier_eV": {"HSE06": 0.0, "DD-r²SCAN": 0.01, "HISS": 0.01, "r²SCAN": 0.0}, "emitted_light_eV": {"HSE06": 0.08, "DD-r²SCAN": 0.1, "HISS": 0.13}, "absorbed_light_that_frees_the_carrier_eV": {"HSE06": 0.5, "DD-r²SCAN": 0.48, "HISS": 0.66, "r²SCAN": 0.27}, "doubts_on_the_cross_section": "The coupling was taken at a minimum beyond the stretch over which the curves follow one orbital, so it may be another orbital's. The coupling is that of one of several orbitals of nearly the same energy, so the carrier's own may differ.", "direct_multiphonon_cross_section_at_300_K_cm²": {"HSE06": 4.2e-14, "DD-r²SCAN": 3.2e-14, "HISS": 2.5e-14, "r²SCAN": 3.5e-14}, "its_range_among_the_hybrids_in_decades": 0.2, "in_HSE06": {"coupling_eV_per_u½Å": 0.022, "coupling_taken_at": "Ga_As–S_As(+1)", "Sommerfeld_factor_at_300_K": 1.0, "coefficient_at_300_K_cm³_per_s": 6.5e-07, "cross_section_cm²": {"150 K": 5.5e-14, "450 K": 3.3e-14}, "its_activation_energy_near_300_K_eV": -0.01}}, "agreement_between_methods": {"the_level_lies": {"in the gap's lower half": "HSE06, DD-r²SCAN, HISS and r²SCAN"}, "the_lower_barrier_on_the_curves_is": {"the hole's": "HSE06, DD-r²SCAN, HISS and r²SCAN"}, "the_electron's_capture_is": {"inverted": "HSE06, DD-r²SCAN, HISS and r²SCAN"}, "the_hole's_capture_is": {"inverted": "HSE06, DD-r²SCAN and HISS", "not inverted": "r²SCAN"}, "range_of_λ_among_the_hybrids_as_percent_of_its_mean": 33}, "atoms_in_HSE06": {"orbital_that_takes_the_carrier": "By Löwdin's projections at x = 0.5 and one k-point, which can make like atoms differ, it has 22% on Ga1 (mostly p), 13% on Ga8 (mostly p), 10% on Ga6 (mostly p), 6% on As1 (mostly p) and 6% on As3 (mostly p), and 15% on the half of the atoms that is furthest from the defect.", "bonds_and_near_distances_that_change_most_Å_from_+1_to_0": ["Ga8–Ga1 2.522 → 2.387", "Ga6–Ga1 2.521 → 2.413", "Ga2–S1 2.491 → 2.541", "Ga8–As2 2.451 → 2.492", "As1–Ga9 2.487 → 2.446", "As4–Ga6 2.435 → 2.471"], "columns": "atom | place at x = 0, in Å from the defect's middle | move to x = 1, in Å | moments at x = 0 and 1, in μB | Bader charges likewise", "nearest_atoms": ["Ga1 | 0.00 1.43 -1.43 | 0.00 0.00 -0.08 | 0.45 0.22 | -0.02 -0.03", "S1 | 0.00 -1.43 1.43 | -0.01 0.01 -0.01 | 0.00 0.00 | -0.99 -0.99", "Ga2 | 1.39 0.04 -0.04 | -0.01 0.07 -0.03 | 0.03 0.01 | 0.60 0.58", "Ga3 | 1.44 -2.82 2.82 | -0.02 0.01 -0.01 | 0.00 0.00 | 0.91 0.91", "Ga4 | -1.42 0.05 2.79 | 0.00 -0.01 -0.01 | 0.00 0.00 | 0.90 0.91", "Ga5 | -1.42 -2.79 -0.05 | -0.02 0.00 -0.01 | 0.00 0.00 | 0.90 0.90", "Ga6 | 1.37 2.92 -2.92 | 0.01 -0.01 0.12 | 0.15 0.04 | 0.59 0.55", "Ga7 | -1.46 2.97 -0.07 | 0.02 -0.03 0.00 | 0.18 0.20 | 0.60 0.61", "Ga8 | -1.46 0.06 -2.97 | -0.01 0.03 0.12 | 0.18 0.03 | 0.60 0.55", "As1 | -2.81 -1.34 -1.46 | -0.06 -0.05 -0.02 | 0.07 0.00 | -0.79 -0.81", "As2 | 0.01 -1.36 -4.31 | -0.05 0.02 0.02 | 0.06 0.04 | -0.79 -0.80", "As3 | 2.82 4.29 -1.47 | 0.05 0.05 -0.01 | 0.06 0.00 | -0.79 -0.81", "As4 | -0.02 4.34 -4.34 | 0.04 -0.02 0.02 | 0.02 0.00 | -0.80 -0.81", "Ga9 | -4.24 -2.79 -2.88 | -0.03 -0.03 0.00 | 0.02 0.00 | 0.81 0.81"]}, "curves_in_HSE06": {"columns": "x | Q in u½Å | the cell's energy in eV above its own minimum, of Ga_As–S_As(+1) | of Ga_As–S_As(0). Brackets mark a point that the curve leaves out, as one charge's electrons are changing their state there or before it, and a dash one that wasn't obtained.", "points": ["-4.11 | -10.46 | 2.572 | –", "-2.92 | -7.44 | 1.377 | –", "-1.86 | -4.74 | 0.585 | –", "-0.89 | -2.26 | 0.138 | (0.452)", "0.00 | 0.00 | 0.000 | (0.222)", "0.25 | 0.64 | 0.011 | 0.127", "0.50 | 1.27 | 0.044 | 0.057", "0.75 | 1.91 | 0.099 | 0.014", "1.00 | 2.55 | 0.173 | 0.000", "1.78 | 4.52 | (0.503) | 0.146", "2.57 | 6.53 | (1.015) | 0.607", "3.37 | 8.57 | – | 1.398", "4.22 | 10.75 | – | 2.585"]}, "host_crystal": {"primitive_cell_Å": ["2.8340 -2.8341 0.0000", "-2.8340 0.0000 -2.8340", "2.8340 2.8341 0.0000"], "supercell_matrix": [[3, 6, 3], [3, 0, 3], [3, 0, -3]], "nearest_image_Å": 17, "means_over_directions_in_r²SCAN": {"optical_permittivity": 11.67, "static_permittivity": 13.6, "mean_longitudinal_optical_phonon_meV": 36}, "masses_of_one_band_and_valley_in_HSE06": {"electron": {"density_of_states": 0.061, "harmonic_mean": 0.061}, "hole": {"density_of_states": 0.58, "harmonic_mean": 0.13}}}, "notes_on_the_results": {"notes_with_values_in_HSE06_unless_they_name_another_method": ["In the search for starts Ga_As–S_As(+1) had another spin within 0.1 eV, so its spin is undecided.", "In HSE06 the carrier changes its orbital on the defect between the minima. The curves keep to one orbital, so barriers beyond that change are less sure.", "In this host bonds that should be equal can come out slightly unequal. "]}, "run_times": ["HSE06 relaxation and search for lower electronic states in our DFT code, 3 runs (216 atoms): 30 to 68 s each on one H100.", "HSE06 in our DFT code: both charges' relaxations, the points of both curves, and the searches for lower electronic states (216 atoms): 391 s on one H100.", "HSE06 relaxation of the perfect supercell, and band edges in the primitive cell, in our DFT code (216 atoms): 13 s on one H200.", "HSE06 electron–phonon couplings with the band edges in our DFT code (216 atoms): 215 s on one H100.", "DD-r²SCAN in our DFT code: both charges' relaxations, the points of both curves, and the searches for lower electronic states (216 atoms): 495 s on one H100.", "DD-r²SCAN relaxation of the perfect supercell, and band edges in the primitive cell, in our DFT code (216 atoms): 17 s on one H100.", "HISS in our DFT code: both charges' relaxations, the points of both curves, and the searches for lower electronic states (216 atoms): 540 s on one H100.", "HISS relaxation of the perfect supercell, and band edges in the primitive cell, in our DFT code (216 atoms): 24 s on one H100.", "r²SCAN in our DFT code: both charges' relaxations, the points of both curves, and the searches for lower electronic states (216 atoms): 4,498 s on 32 vCPUs (AMD EPYC 9755).", "r²SCAN relaxation of the perfect supercell, and band edges in the primitive cell, in our DFT code (216 atoms): 34 s on 32 vCPUs (AMD EPYC)."]}